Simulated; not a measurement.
{"formula": "Sc5AuGa4", "space_group": "P4/mmm", "property": "Bader charges", "method": {"name": "r²SCAN, with Bader's analysis of the density", "program": "our DFT code", "known_error": "In our tests on over 100 crystals, our DFT code's and VASP's mean charges of an element differed by 0.01 e in the median, and by about 0.3 e at most, in perchlorates, where our DFT code's match a calculation with all the electrons."}, "notes": ["Sites are numbered by element in the order of the structure's list, and are given only where an element's atoms differ by 0.05 e or more.", "A Bader charge is not an oxidation state: in a salt it's usually smaller, and in an alloy it also counts how the atoms share the space.", "Our own script averages the atoms' charges, and gives any maximum of the density on a bond between two like atoms of a non-metal or metalloid to those atoms.", "Electrons between the atoms, as in an electride, count as an atom's unless the density has a maximum there.", "The values leave out spin–orbit coupling."], "values": {"mean_charges_e": {"Sc": 1.44, "Au": -1.72, "Ga": -1.37}, "charges_of_unlike_sites_e": {"Sc1": 1.37, "Sc2": 1.38, "Sc3": 1.53}, "mean_basin_volumes_Å3": {"Sc": 12.0, "Au": 27.9, "Ga": 25.1}}, "structure": {"cell": {"a": 3.366, "c": 16.62}, "sites": [["Sc", "1a", 0, 0, 0], ["Sc", "2g", 0, 0, 0.1985], ["Sc", "2g", 0, 0, 0.3984], ["Au", "1d", 0.5, 0.5, 0.5], ["Ga", "2h", 0.5, 0.5, 0.099], ["Ga", "2h", 0.5, 0.5, 0.2976]], "relaxed_in": "r²SCAN", "starting_structure": "a calculated one from the Alexandria database"}, "ground_state": {"method": "r²SCAN", "program": "our DFT code", "energy_above_hull_meV_per_atom": 42, "magnetic_order": "none"}, "run_times": {"this_property": ["Our DFT code, r²SCAN single point with Bader charges (10 atoms, 484 k-points): 27 s on 4 vCPUs (AMD EPYC)."]}}